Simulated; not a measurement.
{"material": "amorphous Zr₄₇La₂₈Y₂₅ oxide", "family": "amorphous high-κ oxides", "design": {"base": "Zr", "second": "Y", "second_percent": 25, "third": "La", "third_percent": 28, "fourth": null, "fourth_percent": 0, "nitrogen": 0}, "nominal_atomic_percent": {"La": 10.24, "O": 63.44, "Y": 9.14, "Zr": 17.18}, "method": "One cell of this glass, which learned potentials quenched from the melt and DFT then relaxed. One cell's values scatter about the glass's. Springs kept the hot anions from pairing. So fast a quench leaves more disorder than a real glass has, and the composition may really crystallise or unmix. VASP then calculated the cells in r²SCAN+rVV10 at one k-point, without spin. A cell counts as relaxed if no force is over 0.15 eV/Å. A learned potential proposes how the ions follow a strain or a field, and directions in which it slides are pinned. That can leave one cell's modulus a fifth too high. The moduli are Voigt's averages, an upper bound. Neighbours are counted within 1.32 times the cation's usual distance to its three nearest anions, and their means are over the cations. The mean bond length averages each kind of bond's median. The formation energy is from the elements' crystals and molecules, whose runs had their own cutoff and k-meshes, with no correction. The electrons' responses are plain r²SCAN's. The spectrum is of independent electrons on a finer mesh, with the empty bands raised by HSE06's shift. Tauc's line is fitted where α is 30,000 to 200,000 per cm, and no gap is given where it ends well below the cells' lowest transitions. The index is at 633 nm, from ε∞ in a finite field, with that spectrum's dispersion.", "check_against_measurements": {"summary": "Against measurements on dense films and bulk glasses of oxides and oxynitrides, this method's mean error, and its root-mean-square error in a change, were: density 1% low and 5% (45 cases); Young's modulus 18% low and 21% (29 cases); index 1% high and 3% (34 cases); dielectric constant κ 3% low and 37% (76 cases); Tauc gap 13% low and 23% (31 cases, and 1 with no value). Over amorphous materials of all sorts, they were 1% high and 2% for 50 bond lengths, and 1% high and 13% for 53 coordination numbers. No formation energy or thermal conductivity was compared.", "properties": {"density": {"bar": "met", "least_change_taken_as_resolved": "12%"}, "Young's modulus": {"bar": "missed, with an error in a change of 21% (23% among films), against a bar of 11% and 64% for predicting no change", "least_change_taken_as_resolved": "26%"}, "refractive index": {"bar": "missed, with an error in a change of 4.1% among films, against a bar of 3.5% and 19% for predicting no change", "least_change_taken_as_resolved": "7%"}, "dielectric constant κ": {"bar": "missed, with an error in a change of 37% (45% among films), against a bar of 15% and 90% for predicting no change", "least_change_taken_as_resolved": "57%"}, "Tauc gap": {"bar": "missed, with an error in a change of 23%, against a bar of 9% and 39% for predicting no change", "least_change_taken_as_resolved": "26%"}, "mean bond length": {"bar": "missed, with an error in a change of 2.7% among films, against a bar of 2% and 22% for predicting no change", "least_change_taken_as_resolved": "4%"}, "mean coordination number": {"bar": "missed, with an error in a change of 13% (15% among films), against a bar of 10% and 69% for predicting no change", "least_change_taken_as_resolved": "17%"}}}, "known_limit": "In the comparison with measurements, five of nine films with much La or Zr had a calculated κ of 1.6 to 1.8 times the measured one, though two of LaLuO₃ had a third too little. So a rise in κ that comes from adding either may not be real.", "atoms_in_the_cell": {"La": 10, "O": 66, "Y": 10, "Zr": 18}, "density_g_per_cm3": 5.757, "youngs_modulus_gpa": 113.71, "mean_coordination": 6.789, "mean_bond_length_angstrom": 2.294, "formation_energy_ev_per_atom": -3.753, "bulk_modulus_gpa": 110.253, "shear_modulus_gpa": 42.809, "failures": [], "structure_from_the_learned_potential": {"cubic_cell_side_angstrom": 11.369, "positions_angstrom": {"La": [[0.474, 5.179, 2.827], [8.507, 6.449, 3.148], [8.151, 10.474, 1.885], [6.568, 7.849, 11.232], [5.199, 3.176, 1.369], [2.65, 6.768, 11.179], [6.177, 4.584, 5.694], [0.478, 9.096, 2.966], [0.299, 7.59, 7.669], [2.295, 2.927, 10.795]], "O": [[0.571, 6.044, 0.568], [11.287, 10.618, 8.666], [7.176, 1.909, 1.355], [4.887, 11.295, 6.295], [8.379, 6.462, 0.705], [2.401, 6.388, 7.085], [10.383, 5.792, 4.419], [0.402, 2.64, 7.461], [7.993, 0.194, 8.484], [9.818, 5.378, 10.154], [3.911, 3.356, 6.369], [3.837, 1.093, 0.686], [2.057, 8.104, 9.258], [9.202, 2.859, 10.537], [9.123, 4.192, 1.768], [7.387, 10.517, 6.007], [8.049, 4.314, 4.344], [9.159, 3.214, 7.586], [3.933, 3.216, 8.935], [6.286, 2.07, 6.518], [6.452, 3.546, 10.598], [3.082, 9.648, 0.216], [11.362, 10.692, 0.621], [3.872, 4.682, 11.21], [10.231, 0.166, 6.032], [10.404, 7.572, 2.108], [2.804, 8.873, 6.182], [10.864, 8.299, 10.014], [2.382, 0.389, 9.701], [10.082, 2.795, 4.699], [9.738, 1.386, 2.246], [0.975, 1.826, 1.217], [8.208, 5.631, 6.557], [8.688, 8.933, 0.181], [6.568, 8.305, 2.336], [4.592, 6.869, 9.872], [7.095, 5.911, 9.831], [5.903, 2.805, 3.719], [8.874, 0.159, 11.156], [8.328, 8.543, 4.457], [6.477, 6.737, 4.51], [1.666, 4.619, 4.919], [6.317, 5.248, 1.766], [1.157, 0.602, 3.956], [11.036, 5.253, 7.357], [2.553, 0.903, 6.989], [4.575, 9.769, 8.919], [5.92, 8.471, 6.799], [9.343, 8.539, 7.452], [0.141, 1.921, 9.938], [4.432, 8.321, 3.925], [4.234, 5.389, 4.1], [5.464, 5.724, 7.654], [1.659, 7.104, 3.157], [1.207, 4.4, 9.42], [4.302, 7.56, 1.323], [7.973, 1.173, 4.33], [7.206, 8.991, 9.138], [11.351, 8.717, 5.395], [9.954, 10.408, 3.578], [2.837, 10.336, 2.85], [5.48, 0.799, 9.161], [3.839, 1.178, 4.022], [5.711, 10.267, 0.487], [2.909, 3.107, 2.227], [5.907, 10.562, 3.502]], "Y": [[8.482, 1.381, 6.653], [9.228, 9.861, 9.584], [7.422, 1.525, 10.319], [2.918, 10.821, 5.305], [1.194, 9.835, 10.353], [3.886, 7.873, 7.954], [2.756, 6.962, 4.961], [7.428, 7.063, 7.888], [1.904, 4.31, 7.224], [3.328, 3.415, 4.309]], "Zr": [[8.228, 4.604, 11.252], [4.508, 9.475, 2.059], [10.598, 1.177, 0.359], [5.932, 0.938, 4.656], [2.503, 1.02, 2.296], [4.225, 10.972, 10.529], [8.211, 2.794, 2.985], [9.572, 9.558, 5.679], [10.584, 0.93, 4.129], [4.41, 1.776, 7.532], [0.929, 0.895, 8.233], [10.604, 3.753, 9.02], [6.369, 8.846, 4.785], [9.75, 4.558, 5.872], [5.212, 4.939, 9.547], [5.278, 6.57, 2.842], [6.31, 10.37, 7.855], [10.222, 7.1, 0.122]]}}, "structure_relaxed_by_dft": {"cubic_cell_side_angstrom": 11.28, "positions_angstrom": {"La": [[0.463, 4.788, 2.843], [8.443, 6.403, 3.193], [8.47, 9.961, 1.915], [6.403, 7.753, 11.104], [4.984, 3.259, 1.673], [2.427, 6.492, 10.982], [6.086, 4.458, 5.544], [0.531, 8.632, 3.17], [0.372, 7.671, 7.623], [2.261, 2.728, 10.594]], "O": [[0.444, 6.265, 0.895], [11.275, 10.416, 8.462], [7.31, 2.627, 1.206], [4.85, 11.154, 6.274], [8.225, 6.382, 0.799], [2.464, 6.323, 7.219], [10.437, 5.911, 4.335], [0.438, 2.75, 7.373], [7.968, 0.243, 8.468], [9.69, 5.301, 10.215], [3.944, 3.281, 6.177], [3.963, 1.341, 0.562], [2.134, 8.17, 9.307], [9.101, 2.792, 10.438], [9.318, 4.295, 1.881], [7.369, 10.545, 5.961], [8.132, 4.265, 4.398], [9.112, 3.322, 7.472], [3.751, 3.249, 8.71], [6.266, 2.024, 6.482], [6.28, 3.512, 10.411], [2.857, 10.19, 0.509], [10.771, 10.513, 0.165], [3.733, 4.538, 11.15], [10.367, 0.342, 6.135], [9.955, 8.027, 2.05], [2.726, 8.677, 6.152], [10.827, 8.147, 9.895], [2.421, 0.467, 9.339], [10.411, 3.015, 4.453], [9.789, 1.415, 2.223], [1.002, 1.336, 0.919], [8.284, 5.788, 6.365], [8.555, 8.71, 11.252], [6.469, 8.201, 2.281], [4.494, 6.761, 9.806], [7.021, 5.833, 9.767], [6.205, 2.635, 3.65], [8.496, 0.177, 11.254], [8.305, 8.558, 4.406], [6.354, 6.635, 4.431], [1.646, 4.57, 5.102], [6.166, 5.3, 1.595], [1.324, 0.893, 3.931], [10.982, 5.333, 7.424], [2.461, 1.015, 6.593], [4.572, 9.711, 8.914], [5.893, 8.42, 6.734], [9.249, 8.581, 7.405], [0.027, 1.817, 9.685], [4.377, 8.245, 3.937], [4.235, 5.058, 3.837], [5.466, 5.627, 7.532], [1.751, 6.758, 3.256], [1.149, 4.473, 9.562], [4.078, 7.606, 1.27], [8.228, 1.205, 4.406], [7.139, 8.928, 9.034], [11.256, 8.668, 5.462], [10.133, 10.366, 3.669], [2.695, 10.123, 2.997], [5.418, 0.839, 9.035], [4.058, 1.041, 3.831], [5.561, 10.162, 0.447], [2.556, 2.92, 2.38], [5.952, 10.407, 3.486]], "Y": [[8.455, 1.44, 6.698], [9.206, 9.822, 9.528], [7.221, 1.553, 10.276], [2.992, 10.561, 5.205], [1.168, 9.882, 10.262], [3.898, 7.855, 7.93], [2.836, 6.556, 5.021], [7.407, 6.972, 7.83], [1.993, 4.298, 7.368], [2.633, 2.714, 4.565]], "Zr": [[8.024, 4.491, 0.074], [4.464, 9.424, 2.079], [10.299, 1.195, 0.236], [6.051, 0.849, 4.631], [2.512, 0.775, 2.069], [4.204, 10.982, 10.423], [8.307, 2.82, 2.989], [9.515, 9.6, 5.685], [10.609, 1.017, 4.128], [4.335, 1.719, 7.391], [0.815, 0.872, 7.9], [10.477, 3.804, 8.996], [6.324, 8.726, 4.74], [9.833, 4.656, 5.834], [5.13, 4.865, 9.441], [5.106, 6.513, 2.76], [6.302, 10.312, 7.816], [10.015, 7.081, 0.122]]}}, "run_times": ["melt and quench on the learned potential PET-MAD-S 1.6 (with VASP's single points, to correct its pressure), 6 runs (101 to 104 atoms): 3,866 to 8,899 s each on 4 vCPUs (AMD EPYC, Intel Xeon).", "r²SCAN+rVV10 relaxation in VASP, 6 runs (101 to 104 atoms): 620 to 2,541 s each on 16 vCPUs (AMD EPYC).", "r²SCAN response to a field in VASP, 4 runs (101 to 104 atoms): 1,755 to 3,298 s each on 16 vCPUs (AMD EPYC, Intel Xeon).", "r²SCAN+rVV10 force constants in VASP, 4 runs (101 to 104 atoms): 707 to 1,057 s each on 16 vCPUs (AMD EPYC, Intel Xeon).", "r²SCAN+rVV10 elastic constants in VASP, 6 runs (101 to 104 atoms): 1,125 to 2,900 s each on 16 vCPUs (AMD EPYC).", "HSE06 levels in VASP, 4 runs (101 to 104 atoms): 381 to 1,314 s each on 16 vCPUs (AMD EPYC).", "r²SCAN optical spectrum in VASP, 4 runs (101 to 104 atoms): 1,445 to 1,933 s each on 16 vCPUs (AMD EPYC, Intel Xeon)."]}